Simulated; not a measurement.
{"formula": "Cu2HgI5", "space_group": "P1", "property": "band gap", "method": {"name": "HSE06, without phonons or spin–orbit coupling", "program": "dft", "known_error": "We have no test on such magnets, and in our tests on 44 magnetic insulators of 3d metals HSE06 missed the measured gap by 0.7 eV on average."}, "notes": ["Whether the gap is direct is judged in the zone of the magnetic cell, which is twice as large as the crystal's primitive cell and folds its bands.", "Spin–orbit coupling, which is left out, may narrow this gap.", "In our tests on 207 iodides, it took 0.2 eV off the gap in the median, and up to 0.5.", "HSE06 with spin–orbit coupling isn't set up here for magnets.", "The remaining notes are on the crystal's structure and ground state.", "r²SCAN binds monovalent Cu in halides too weakly against divalent Cu and the metal, by 0.3 to 0.5 eV for each Cu atom in our tests against measurement. So it makes the real CuCl, CuBr and CuI unstable, and halides with less Cu too stable.", "Without a U, r²SCAN+rVV10 can turn an insulating oxide or halide with moments into a metal.", "r²SCAN+rVV10 can give a metal moments that are too large, or that the real one lacks, and can choose the wrong order."], "caution": "The crystal's structure or ground state is in some doubt; see the notes after the results.", "structure": {"cell": {"a": 6.907, "b": 6.238, "c": 7.856, "alpha": 114.93, "beta": 85.3, "gamma": 116.29}, "sites": [["Cu", "1a", 0, 0, 0], ["Cu", "1a", 0.3573, 0.7561, 0.8338], ["Hg", "1a", 0.3763, 0.8158, 0.2987], ["I", "1a", 0.0805, 0.9979, 0.3158], ["I", "1a", -0.0361, 0.5887, 0.7103], ["I", "1a", 0.3176, 0.3761, 0.928], ["I", "1a", 0.5773, 0.7651, 0.5505], ["I", "1a", 0.6882, 1.1384, 0.093]], "relaxed_in": "r²SCAN+rVV10", "starting_structure": "a calculated one from the Alexandria database"}, "values": {"band_gap_eV": 0.53, "gap_type": "indirect", "least_direct_gap_eV": 0.59, "band_gap_with_spin_orbit_eV": null, "sizes_of_the_largest_moments_within_atomic_spheres_μB": {"Cu": 0.35}}, "ground_state": {"method": "r²SCAN+rVV10", "program": "dft", "energy_above_hull_meV_per_atom": 74, "band_gap_eV": 0.0, "band_gap_with_spin_orbit_eV": 0.0, "magnetic_order": "antiferromagnetic", "kind_of_order_is_decided_in_this_method": false}, "notes_on_the_results": {"notes": ["The structure was relaxed as a metal's, since r²SCAN+rVV10 leaves it no gap.", "The remaining notes are on the crystal's structure and ground state.", "The crystal's relaxation moved far from the starting structure.", "The magnetic order is undecided, since the lowest states are too close to rank with confidence.", "Spin–orbit coupling takes the ground state's density of states at the Fermi level from 0.35 to 0.49 per eV per atom."]}, "run_times": {"this_property": ["HSE06 single point with band energies, 3 runs (16 atoms, 30 k-points, spin-polarised): from 3.4 min (bands at 10 k-points) to 5.1 min (bands at 14 k-points) on 32 vCPUs (Intel Xeon), summing to 14 min.", "PBEsol+U single point (16 atoms, 8 k-points, spin-polarised): 32 s on 4 vCPUs (Intel Xeon).", "HSE06 single point (16 atoms, 30 k-points, spin-polarised): 2.5 min on 32 vCPUs (Intel Xeon).", "Together these used 8.6 vCPU-hours."]}}